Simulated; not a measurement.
{"material": "amorphous SiO₂/largely crystalline HfO₂ with an oxide layer of Sm", "family": "dipole layers between amorphous silica and largely crystalline hafnia", "design": {"dopant": "Sm", "codopant": null, "share": 50}, "added_cations_1e14_per_cm2": {"Sm": 7.26}, "method": "Learned potentials made this structure. NEP89 quenched the two films, and PET-MAD relaxed them, and then, with every mass set to 25 u, melted the middle of the stack at 5000 K, held it at 3200 K for 4.5 ps, cooled it to 1400 K in 9 ps and then to 100 K, and relaxed it. r²SCAN in our DFT code at 500 eV (PAW, Γ point, dipole correction) then relaxed it for up to 12 steps, towards 0.12 eV/Å. Atoms tagged 0 stayed where the potentials put them, and those tagged 2 moved as one body. The undoped stacks' and crystalline oxides' values were calculated beforehand in our DFT code, with the same PAW files. A threshold shift is the vacuum step of a blank, which is the same stack with a layer of HfO₂, less this stack's. The learned potential is poor for open 4f shells, so it melted Y in place of Sm, and only the DFT relaxation tells the two apart. There Sm is trivalent, with its 4f electrons held in the core, so their levels are left out of the gap.", "check_against_measurements": "This method missed its check: for six elements, differences between mean shifts were 0.32 V off, where 0.25 was allowed and predicting no change gives 0.44. That supports a large change's direction, and not its size. The other quantities are unchecked. No measured shift was compared for Sm.", "limits": "There is no silicon channel, gate metal or fixed charge, and the layer was put at the interface by hand. The potentials have no explicit long-range electrostatics. PET-MAD's energies favour large dipoles more than r²SCAN's do, so it probably exaggerates differences between layers. The slab's free faces can set its gap. The melt's height is fixed by an assumed volume for each oxide, which the added thickness mostly repeats.", "note": "This is one small glass. Its step scatters from glass to glass by 0.6 to 1.2 V, depending on the layer, so only the mean of many is a prediction. A state's shares are as our DFT code divides it among the atoms, and another division would give other shares.", "caution": "Some of these results are doubtful; see the notes after them.", "zero_of_the_shifts": "The blank only adds HfO₂ to HfO₂, which should shift nothing, yet its vacuum step lies 0.26 ± 0.05 V from that of the stack with no layer, for an unknown cause. So the zero of these shifts is unsure by about that much, and those from the blank were mostly more negative than the measured ones.", "threshold_shift_of_all_cells_V": {"mean": -0.612, "standard_error": 0.08, "cells": 127, "mean_from_the_stack_with_no_layer": -0.344}, "r2SCAN": {"vacuum_step_hafnia_less_silica_eV": -0.168, "slab_gap_eV": 3.548, "highest_filled_state_shares": {"O": 0.95, "Si": 0.0, "Hf": 0.05, "Sm": 0.0}, "lowest_empty_state_shares": {"O": 0.41, "Si": 0.01, "Hf": 0.56, "Sm": 0.01}, "threshold_shift_V": -1.534, "largest_force_left_eV_per_angstrom": 0.734, "dopants": {"Sm": {"effective_coordination_number": 5.3, "oxygen_bond_angstrom": 2.327, "share_of_its_oxygens_on_Si": 0.49, "share_of_its_oxygens_on_Hf": 0.74}}, "Si_O_Si_bridges": 38, "oxygens_on_one_Si": 20, "O_O_bonds": 0}, "structure_from_the_learned_potentials": {"cell_angstrom": [10.5, 10.5, 29.0], "elements": "O O O O O Si Si Si Si O Si Si O O O O O O O O Si Si O O Si Si O O O O Si O O Si Si O O Si O O Si Si Si Si O Si O O O O O O Si Si O O O Si O O O O O Si O O O O O Si O O Hf O Hf Hf Hf Hf O O O O O O O O O O O Hf O O O O O O O O O O O O O O Hf Hf Hf O O O O O Hf Hf Hf O O O O O Hf Hf Hf Hf Hf Hf O Hf O Hf Hf O O O O O Hf Hf O O Hf O O O Sm O Sm O O O O Sm O Sm Sm O O O Sm O Sm Sm O O", "tags": "01101001111001001110010101100011110000111111101110000111000000000011100122111121112121122122212112121221121221212121121212212222112211112122211211111111111111111111", "positions_angstrom": [[1.5, 6.109, 8.49], [0.007, 1.784, 11.67], [9.358, 0.514, 9.602], [9.453, 1.032, 5.163], [4.306, 5.314, 12.33], [4.208, 8.184, 6.168], [9.647, 2.476, 5.958], [2.013, 9.786, 10.314], [4.891, 6.255, 11.029], [8.094, 6.781, 11.77], [6.97, 4.381, 9.402], [3.072, 6.487, 8.357], [7.533, 4.379, 7.859], [6.886, 3.298, 19.975], [8.498, 3.562, 5.544], [2.8, 2.696, 7.482], [2.11, 0.9, 9.738], [10.004, 4.948, 12.021], [9.27, 5.44, 14.514], [9.347, 2.106, 7.521], [7.524, 4.675, 6.273], [9.047, 5.819, 10.989], [7.769, 8.031, 7.602], [0.797, 3.707, 13.698], [6.704, 9.218, 7.632], [0.401, 7.301, 8.814], [7.809, 0.137, 14.69], [3.265, 4.152, 5.398], [8.193, 6.123, 5.888], [9.105, 8.671, 5.362], [9.781, 4.233, 13.531], [2.99, 3.038, 12.366], [9.072, 9.984, 11.916], [4.667, 1.415, 15.808], [9.963, 10.041, 5.674], [0.976, 9.902, 5.155], [5.645, 8.907, 6.447], [2.952, 1.328, 8.347], [5.679, 0.526, 10.89], [3.332, 8.512, 14.218], [6.422, 1.993, 11.027], [8.757, 6.944, 14.773], [9.285, 0.883, 11.188], [0.425, 0.711, 15.947], [10.031, 6.664, 10.01], [2.338, 2.895, 5.926], [5.882, 2.268, 15.059], [3.583, 6.461, 9.974], [5.936, 5.502, 10.0], [3.351, 7.867, 7.521], [0.69, 3.065, 5.793], [9.98, 10.101, 7.297], [4.397, 5.188, 6.036], [4.903, 10.18, 9.734], [5.928, 9.128, 9.062], [5.836, 2.756, 12.304], [5.934, 4.643, 5.833], [2.359, 10.478, 5.77], [3.961, 5.355, 7.604], [3.424, 9.337, 5.348], [2.252, 0.192, 7.402], [2.692, 1.472, 5.175], [4.458, 0.77, 8.61], [8.807, 7.499, 6.495], [10.143, 7.243, 7.358], [4.354, 6.725, 5.421], [1.143, 8.662, 9.406], [8.341, 4.608, 10.203], [6.297, 2.923, 9.692], [9.003, 0.622, 8.078], [7.481, 0.161, 7.648], [3.603, 9.375, 10.232], [3.935, 5.032, 23.416], [5.085, 3.281, 23.841], [7.808, 8.421, 19.771], [7.991, 2.009, 15.183], [8.027, 2.253, 18.725], [1.282, 8.332, 13.769], [10.335, 3.291, 23.845], [9.041, 6.756, 19.365], [1.413, 5.175, 17.942], [1.639, 3.461, 20.013], [2.643, 3.289, 23.792], [7.949, 1.775, 11.341], [5.406, 5.032, 22.027], [4.857, 10.357, 16.192], [9.186, 3.98, 18.718], [5.404, 8.534, 22.025], [10.332, 10.29, 23.84], [5.556, 3.988, 16.903], [7.89, 10.288, 23.79], [7.932, 8.538, 21.833], [5.406, 1.535, 22.022], [7.436, 3.102, 16.932], [2.64, 10.286, 23.788], [1.45, 1.024, 17.226], [4.938, 4.746, 15.106], [2.684, 1.541, 21.832], [1.505, 8.621, 18.112], [2.682, 8.539, 21.828], [7.339, 0.647, 17.561], [5.082, 10.284, 23.837], [5.08, 6.782, 23.84], [9.84, 1.505, 19.019], [5.252, 6.819, 18.261], [1.27, 10.29, 22.314], [0.324, 10.324, 18.603], [7.933, 5.036, 21.835], [10.331, 6.787, 23.841], [3.984, 9.335, 18.583], [7.888, 6.791, 23.791], [6.696, 5.436, 17.891], [6.524, 3.285, 22.315], [5.598, 10.446, 18.336], [1.274, 3.291, 22.317], [9.236, 9.195, 18.741], [6.564, 6.794, 20.153], [7.935, 1.54, 21.834], [1.461, 10.15, 20.211], [7.892, 3.288, 23.792], [2.616, 5.161, 19.59], [3.933, 8.534, 23.413], [9.183, 8.537, 23.418], [7.868, 5.181, 19.65], [6.52, 6.784, 22.316], [9.186, 5.037, 23.419], [2.639, 6.789, 23.784], [3.938, 1.534, 23.416], [1.427, 6.792, 20.146], [4.535, 3.381, 13.542], [6.521, 10.286, 22.315], [0.155, 8.539, 22.028], [3.91, 6.881, 19.714], [4.239, 4.824, 18.225], [3.508, 1.896, 14.771], [9.982, 2.037, 15.893], [9.187, 1.54, 23.42], [2.62, 8.469, 19.808], [0.156, 1.543, 22.029], [2.684, 5.034, 21.83], [1.269, 6.788, 22.312], [6.54, 8.563, 18.049], [10.051, 10.019, 16.59], [0.154, 5.038, 22.026], [0.164, 6.955, 17.653], [8.611, 3.138, 13.713], [1.826, 4.87, 11.969], [1.166, 0.11, 14.651], [4.506, 7.263, 16.493], [7.16, 7.423, 14.51], [1.708, 6.707, 12.855], [3.037, 8.869, 16.352], [5.446, 7.504, 11.915], [1.611, 1.459, 12.933], [4.822, 6.924, 14.118], [1.614, 9.824, 11.89], [6.576, 10.21, 20.084], [9.579, 8.05, 13.896], [0.646, 3.134, 18.135], [4.752, 2.068, 17.35], [7.651, 8.649, 12.581], [8.013, 9.298, 16.368], [1.244, 7.718, 15.666], [8.915, 7.231, 16.365]]}, "structure_after_r2SCAN": {"cell_angstrom": [10.5, 10.5, 29.0], "elements": "O O O O O Si Si Si Si O Si Si O O O O O O O O Si Si O O Si Si O O O O Si O O Si Si O O Si O O Si Si Si Si O Si O O O O O O Si Si O O O Si O O O O O Si O O O O O Si O O Hf O Hf Hf Hf Hf O O O O O O O O O O O Hf O O O O O O O O O O O O O O Hf Hf Hf O O O O O Hf Hf Hf O O O O O Hf Hf Hf Hf Hf Hf O Hf O Hf Hf O O O O O Hf Hf O O Hf O O O Sm O Sm O O O O Sm O Sm Sm O O O Sm O Sm Sm O O", "tags": "01101001111001001110010101100011110000111111101110000111000000000011100122111121112121122122212112121221121221212121121212212222112211112122211211111111111111111111", "positions_angstrom": [[1.5, 6.109, 8.49], [-0.021, 2.31, 11.241], [9.259, 0.505, 9.627], [9.453, 1.032, 5.163], [4.546, 5.453, 12.136], [4.208, 8.184, 6.168], [9.647, 2.476, 5.958], [1.963, 9.825, 10.201], [4.896, 6.452, 10.867], [7.954, 7.464, 11.101], [6.876, 4.524, 9.35], [3.072, 6.487, 8.357], [7.533, 4.379, 7.859], [6.382, 3.809, 19.686], [8.498, 3.562, 5.544], [2.8, 2.696, 7.482], [2.076, 0.956, 9.705], [9.541, 5.532, 12.139], [8.96, 5.728, 14.606], [9.347, 2.106, 7.521], [7.524, 4.675, 6.273], [8.814, 6.211, 10.855], [7.769, 8.031, 7.602], [0.4, 4.007, 13.501], [6.704, 9.218, 7.632], [0.425, 7.31, 8.778], [7.383, 0.565, 14.335], [3.265, 4.152, 5.398], [8.193, 6.123, 5.888], [9.105, 8.671, 5.362], [9.402, 4.593, 13.509], [2.74, 3.447, 12.146], [9.269, 10.568, 12.152], [4.381, 1.813, 15.545], [9.963, 10.041, 5.674], [0.976, 9.902, 5.155], [5.645, 8.907, 6.447], [2.952, 1.328, 8.347], [5.799, 0.512, 10.803], [2.967, 9.088, 13.884], [6.31, 2.103, 10.949], [8.47, 7.274, 14.573], [9.282, 1.262, 11.094], [0.036, 1.094, 15.651], [10.162, 6.635, 10.034], [2.338, 2.895, 5.926], [5.565, 2.743, 14.876], [3.507, 6.557, 9.935], [5.873, 5.746, 9.741], [3.351, 7.867, 7.521], [0.69, 3.065, 5.793], [9.98, 10.101, 7.297], [4.397, 5.188, 6.036], [4.902, 10.166, 9.721], [5.888, 9.097, 9.03], [5.529, 2.678, 12.196], [5.934, 4.643, 5.833], [2.359, 10.478, 5.77], [3.961, 5.355, 7.604], [3.424, 9.337, 5.348], [2.252, 0.192, 7.402], [2.692, 1.472, 5.175], [4.458, 0.77, 8.61], [8.807, 7.499, 6.495], [10.143, 7.243, 7.358], [4.354, 6.725, 5.421], [1.14, 8.694, 9.29], [8.19, 4.871, 10.21], [6.127, 3.106, 9.666], [9.003, 0.622, 8.078], [7.481, 0.161, 7.648], [3.556, 9.444, 10.222], [3.471, 5.553, 23.102], [4.621, 3.802, 23.527], [7.329, 8.899, 19.483], [7.632, 2.373, 15.025], [7.606, 2.688, 18.562], [1.039, 8.476, 13.493], [9.871, 3.812, 23.531], [8.582, 7.232, 19.204], [1.125, 5.613, 17.647], [1.212, 3.966, 19.755], [2.179, 3.81, 23.478], [7.871, 2.048, 11.176], [4.941, 5.553, 21.713], [4.686, 10.768, 15.903], [8.76, 4.428, 18.526], [4.94, 9.055, 21.711], [9.867, 10.811, 23.526], [5.208, 4.404, 16.675], [7.426, 10.809, 23.477], [7.468, 9.059, 21.519], [4.942, 2.056, 21.708], [7.087, 3.545, 16.739], [2.176, 10.807, 23.474], [1.048, 1.378, 16.945], [4.532, 5.103, 14.902], [2.22, 2.062, 21.519], [1.072, 9.113, 17.819], [2.218, 9.06, 21.514], [6.96, 1.148, 17.272], [4.618, 10.806, 23.524], [4.616, 7.304, 23.526], [9.412, 1.935, 18.764], [4.827, 7.26, 17.928], [0.806, 10.812, 22.001], [-0.17, 10.746, 18.296], [7.469, 5.558, 21.522], [9.867, 7.308, 23.527], [3.492, 10.024, 18.343], [7.424, 7.312, 23.477], [6.32, 5.93, 17.554], [6.06, 3.806, 22.001], [5.169, 10.991, 18.085], [0.81, 3.812, 22.003], [8.759, 9.598, 18.401], [6.088, 7.274, 19.844], [7.471, 2.061, 21.52], [0.959, 10.633, 19.909], [7.428, 3.809, 23.478], [2.238, 5.645, 19.311], [3.469, 9.055, 23.1], [8.719, 9.058, 23.105], [7.406, 5.658, 19.361], [6.056, 7.305, 22.002], [8.722, 5.558, 23.106], [2.175, 7.31, 23.47], [3.474, 2.055, 23.102], [0.999, 7.288, 19.822], [4.332, 3.738, 13.283], [6.057, 10.807, 22.001], [-0.31, 9.06, 21.715], [3.461, 7.425, 19.334], [3.891, 5.265, 17.991], [3.225, 2.188, 14.481], [9.644, 2.451, 15.571], [8.723, 2.061, 23.106], [2.189, 9.006, 19.501], [-0.308, 2.064, 21.715], [2.22, 5.555, 21.517], [0.804, 7.309, 21.998], [6.022, 9.051, 17.832], [9.58, 10.46, 16.256], [-0.31, 5.56, 21.713], [-0.248, 7.357, 17.524], [8.165, 3.56, 13.541], [1.326, 5.092, 11.672], [0.892, 0.439, 14.462], [4.1, 7.792, 16.188], [6.939, 7.829, 14.187], [1.904, 6.826, 12.836], [2.582, 9.522, 16.053], [5.279, 7.794, 11.668], [1.51, 1.628, 12.65], [4.315, 7.299, 13.823], [1.399, 9.89, 11.693], [6.202, 10.778, 19.788], [9.378, 8.166, 13.549], [0.266, 3.565, 17.802], [4.356, 2.453, 17.096], [7.522, 9.204, 12.345], [7.455, 9.675, 16.068], [0.96, 8.056, 15.38], [8.562, 7.709, 16.119]]}, "notes_on_the_results": {"known_limit": "Where our DFT code holds a lanthanide's 4f shell in the core, it uses pslibrary's PAW files with an added f projector. That projector was set by agreement with VASP, so a repeat in VASP isn't wholly independent. "}, "run_times": ["melt and quench of 2 cells with the learned potential PET-MAD, 64 runs (164 atoms): 2,172 to 5,386 s each on 4 vCPUs (AMD EPYC, Intel Xeon).", "r²SCAN relaxation in our DFT code, 128 runs (164 atoms): 154 to 1,190 s each on 16 vCPUs (AMD EPYC, Intel Xeon).", "HSE06 single point in our DFT code, 4 runs (164 atoms): 457 to 624 s each on 16 vCPUs (AMD EPYC)."]}